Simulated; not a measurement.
{"material": "amorphous As₁₈Se₆₃Te₁₉", "family": "infrared chalcogenide glasses", "design": {"base": "Se", "second": "Te", "second_percent": 19, "third": "As", "third_percent": 18, "fourth": null, "fourth_percent": 0}, "nominal_atomic_percent": {"As": 18.0, "Se": 63.0, "Te": 19.0}, "method": "One cell of this glass. A learned potential (a NEP) made a melt of about 100 atoms at 1400 K. The DFT code then cooled it on r²SCAN+rVV10's own forces, from 1200 to 300 K at 14 K/ps under 0.3 GPa, at Γ, with large-core PAW datasets, a cutoff of 300 eV, a smearing of 0.15 eV, steps of 10 fs and a loose convergence of the electrons. It then relaxed the atoms and the volume at 0 K, with its usual datasets. One cell's values scatter about the glass's. The load was chosen to bring six trial glasses near their measured densities when a learned potential cooled them. So fast a quench leaves more disorder than a real glass has, and the composition may really crystallise or unmix. The DFT code calculated the cells in r²SCAN+rVV10 at Γ, without spin. A cell counts as relaxed if no force is over 0.15 eV/Å. A learned potential proposes how the ions follow a strain or a field, and directions in which it slides are pinned. That can leave one cell's modulus a fifth too high. The moduli are Voigt's averages, an upper bound. Neighbours are counted within 0.4 Å of the sum of their covalent radii but not across four-membered rings, and their means are over the atoms. The mean bond length averages each kind of bond's median. The formation energy is from the elements' crystals, in the same build and at the same cutoff but on their own k-meshes, with no correction. The electrons' responses are plain r²SCAN's. ε∞ and the Born charges are by perturbation theory, on a shifted 2×2×2 mesh. The spectrum is the DFT code's, of independent electrons on a 2×2×2 mesh, with the empty bands raised by HSE06's shift. Tauc's line is fitted where α is 100,000 to 400,000 per cm. The index is at 1550 nm, from that spectrum alone. The index leaves out the defects' absorption, below the Tauc gap or under 0.25 eV in r²SCAN. From that cut up to the foot of the range of Tauc's fit, or to 0.2 eV above the cut if that is higher, ε₂ is capped by a curve of Tauc's form, (1 − cut/E)², which is scaled to meet the spectrum there, so that ε₂ falls to zero with no step. That shape is a choice. The cut, and the share of ε₂ that the cap keeps, are the whole glass's. A nearly gapless cell's index can be a fifth from the others'.", "check_against_measurements": "None of these values has been checked against measurements.", "atoms_in_the_cell": {"As": 18, "Se": 63, "Te": 19}, "density_g_per_cm3": 4.565, "youngs_modulus_gpa": null, "mean_coordination": 2.22, "mean_bond_length_angstrom": 2.472, "formation_energy_ev_per_atom": 0.043, "static_dielectric_constant": 12.019, "refractive_index": 2.932, "tauc_gap_ev": 1.322, "bulk_modulus_gpa": null, "shear_modulus_gpa": null, "electronic_dielectric_constant": 8.589, "hse06_gap_between_levels_at_gamma_ev": 1.258, "failures": [], "structure_relaxed_by_dft": {"cubic_cell_side_angstrom": 14.708, "positions_angstrom": {"As": [[1.001, 7.611, 4.784], [10.374, 9.43, 5.34], [7.573, 1.249, 5.364], [9.056, 4.217, 5.478], [11.561, 10.71, 12.741], [0.29, 3.851, 2.132], [14.327, 12.008, 4.731], [6.255, 11.92, 10.749], [0.386, 13.191, 12.502], [4.211, 13.944, 4.964], [13.883, 13.424, 7.847], [7.277, 7.742, 8.32], [0.903, 13.684, 6.035], [1.707, 5.448, 7.579], [3.263, 14.464, 2.762], [6.811, 8.543, 5.01], [8.662, 2.109, 12.984], [7.643, 13.434, 13.67]], "Se": [[5.6, 0.066, 3.164], [4.883, 11.633, 8.896], [12.797, 7.346, 10.353], [8.024, 12.19, 4.183], [2.866, 7.316, 8.67], [6.979, 0.955, 14.234], [1.614, 12.451, 10.524], [11.945, 7.304, 14.078], [7.512, 4.345, 1.047], [6.353, 6.602, 6.394], [4.012, 2.461, 10.931], [13.698, 5.74, 2.868], [7.811, 4.323, 13.38], [2.121, 14.335, 9.235], [4.884, 8.572, 3.475], [3.912, 1.294, 6.207], [11.451, 5.026, 14.37], [9.206, 13.706, 11.829], [12.078, 8.419, 2.243], [14.555, 6.56, 6.618], [1.685, 1.451, 14.521], [6.606, 7.575, 13.061], [9.29, 2.182, 6.807], [8.488, 8.512, 1.564], [12.563, 8.919, 4.548], [6.015, 1.138, 7.236], [3.994, 13.564, 13.332], [12.35, 11.483, 10.626], [4.242, 0.286, 10.083], [7.793, 9.62, 13.101], [5.55, 7.685, 1.404], [13.686, 10.286, 13.832], [1.929, 3.71, 3.898], [2.248, 8.636, 0.55], [4.619, 7.806, 11.845], [6.476, 3.942, 8.62], [10.419, 3.69, 3.536], [0.234, 13.348, 1.38], [11.828, 4.5, 8.085], [10.37, 9.978, 1.827], [0.449, 7.187, 0.206], [12.845, 13.55, 11.654], [1.566, 10.667, 4.066], [9.673, 7.109, 8.242], [1.339, 4.981, 0.227], [0.517, 4.645, 9.55], [9.372, 12.932, 0.607], [3.982, 1.133, 13.984], [0.216, 0.995, 5.0], [8.362, 10.791, 7.656], [13.703, 3.199, 8.452], [12.105, 0.101, 7.028], [1.266, 8.943, 9.191], [7.028, 3.419, 4.436], [13.521, 0.516, 1.474], [7.004, 5.89, 9.882], [2.303, 9.376, 5.893], [5.066, 12.427, 0.371], [11.751, 2.512, 11.472], [7.586, 13.885, 10.125], [13.715, 11.177, 6.914], [4.161, 3.778, 8.982], [3.444, 12.122, 2.042]], "Te": [[0.662, 1.068, 12.227], [10.341, 4.196, 10.32], [9.437, 0.352, 2.01], [8.413, 7.04, 3.622], [13.315, 3.827, 13.121], [10.684, 1.744, 0.01], [11.305, 9.04, 7.752], [0.332, 8.229, 11.447], [10.381, 12.133, 4.965], [12.587, 4.419, 4.723], [13.53, 11.238, 1.541], [3.044, 9.482, 12.98], [10.098, 13.025, 7.597], [12.664, 0.416, 3.919], [8.191, 10.106, 10.552], [5.128, 5.117, 1.341], [6.362, 11.971, 6.624], [3.04, 6.004, 4.037], [10.911, 8.131, 11.859]]}}, "notes_on_the_results": {"why_null": "Values of youngs_modulus_gpa, bulk_modulus_gpa and shear_modulus_gpa that aren't known to be sound are left out."}, "run_times": ["melt and quench on a learned NEP in LAMMPS, and an anneal on PET-MAD-S 1.6, of which only 4 hot melts are used here, 6 runs (100 atoms): 859 to 1,311 s each on 4 vCPUs (AMD EPYC, Intel Xeon).", "r²SCAN+rVV10 dynamics in the DFT code, for one of a quench's four stages, 16 runs (100 atoms): 179 to 273 s each on one H100.", "r²SCAN+rVV10 relaxation, 4 runs (100 atoms): 281 to 431 s each on 8 vCPUs (Intel Xeon).", "r²SCAN optical spectrum and HSE06 levels in the DFT code, 4 runs (100 atoms): 358 to 676 s each on 16 vCPUs (Intel Xeon).", "r²SCAN+rVV10 elastic constants in the DFT code, with the ions' moves proposed by the learned potential PET-MAD-S 1.6, 4 runs (100 atoms): 246 to 443 s each on 16 vCPUs (AMD EPYC, Intel Xeon).", "r²SCAN response to a field in the DFT code, 4 runs (100 atoms): 21 to 25 s each on one H100.", "r²SCAN+rVV10 force constants in the DFT code, along moves proposed by the learned potential PET-MAD-S 1.6, 4 runs (100 atoms): 148 to 204 s each on 16 vCPUs (AMD EPYC, Intel Xeon)."]}